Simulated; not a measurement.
{"formula": "SnS2", "space_group": "P-3m1", "property": "relaxed structure and ground state", "method": {"name": "HSEsol", "program": "dft", "in_general": "The crystal is relaxed with density functional theory in a plane-wave PAW code, using HSEsol, a hybrid of PBEsol with a quarter of exact exchange at short range, with spin. DFT starts from a learned potential's guess (PET-MAD or PET-OMat) where that lies near the starting structure, and from the starting structure too where the guess goes far. A few collinear magnetic orders are tried wherever a moment survives, and the relaxation keeps the starting symmetry unless such an order lowers it. All this is at 0 K, for perfectly ordered crystals, without zero-point energy, spin–orbit coupling, a Hubbard U or long-range dispersion forces. Here r²SCAN relaxes each crystal first and searches its magnetic orders. HSEsol then relaxes it again on a coarser k-mesh, and its energy is corrected to the usual mesh by the change that r²SCAN shows between the two. In HSE06, where we tested it, that leaves an error of about 2 meV per atom in an insulator, and up to 20 in a metal. Where both functionals give a crystal no moments and a gap of over 0.15 eV, and r²SCAN shows that the coarser mesh displaces its structure, that is corrected in the same way.", "caveats": ["HSEsol keeps HSE06's screening length, which HSE06's authors chose partly by its agreement with 13 solids' measured band gaps, and this crystal may have been among them."]}, "values": {"volume_Å3_per_atom": 23.7, "density_g_per_cm3": 4.27, "formation_energy_eV_per_atom": -0.462, "band_gap_eV": 2.39, "least_direct_gap_eV": 2.74, "magnetic_order": "none"}, "structure": {"cell": {"a": 3.634, "c": 6.216}, "sites": [["Sn", "1a", 0, 0, 0], ["S", "2d", "1/3", "2/3", 0.2324]], "relaxed_in": "HSEsol", "starting_structure": "a measured one from the Crystallography Open Database", "before_relaxation": {"space_group": "P-3m1", "cell": {"a": 3.646, "c": 5.893}, "sites": [["Sn", "1a", 0, 0, 0], ["S", "2d", "1/3", "2/3", 0.2473]]}}, "measured": ["Measured at 294 K: a = 3.646 Å and c = 5.893 Å (Dalton transactions, 2016; COD 7038079). The relaxed volume is 4.8% larger. In the measured cell, the relaxed fractional coordinates put every atom within 0.09 Å of its measured place."], "notes_on_the_results": {"notes": ["Relaxed SnS₂: space group P-3m1, 3 atoms in the primitive cell, 23.70 Å³ per atom, 4.27 g/cm³", "Neighbours: Sn has 6 S at 2.55 Å [SnS₆ octahedron]. S has 3 Sn at 2.55 Å. The shortest Sn–Sn distance is 3.63 Å.", "The strongest bonds, judged by their lengths, form layers, and the shortest contact between those is S–S at 3.93 Å.", "Formation energy: −0.462 eV per atom, from grey Sn (space group Fd-3m) and orthorhombic S₈ (space group Fddd).", "Magnetism: no moments.", "r²SCAN had relaxed the crystal to 24.44 Å³ per atom.", "Band gap (HSEsol): 2.39 eV, indirect, from a point near k = (0.14, 0, 0.17) to a point near k = (0, 0.48, 0.33). The least direct gap is 2.74 eV, at a point near k = (0, 0.48, 0.24). On this structure r²SCAN's gap is 1.98 eV, and its least direct gap is 2.30 eV. Here k is in the reciprocal axes of the conventional cell."]}, "run_times": {"this_calculation": ["The learned potential PET-MAD, first guess at the structure, which DFT may not use (3 atoms): 9 s on 4 vCPUs (Intel Xeon).", "r²SCAN single point, 3 runs (3 atoms): from 1 s (75 k-points) to 4 s (144 k-points, spin-polarised) on 4 vCPUs (Intel Xeon), summing to 7 s.", "r²SCAN relaxation, 2 runs (3 atoms): 8 s (144 k-points, 10 steps) and 10 s (600 k-points, 6 steps) on 4 vCPUs (Intel Xeon).", "HSEsol relaxation (3 atoms, 75 k-points, 8 steps): 1.7 min on 16 vCPUs (Intel Xeon).", "r²SCAN single point with band energies, 3 runs (3 atoms, 196 k-points): from 2 s (bands at 65 k-points) to 10 s (bands at 119 k-points) on 4 vCPUs (Intel Xeon), summing to 14 s.", "HSEsol single point with band energies (3 atoms, 196 k-points, bands at 6 k-points): 41 s on 16 vCPUs (Intel Xeon).", "Together these used 41 vCPU-minutes."]}}